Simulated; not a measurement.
{"formula": "La2YP3", "space_group": "P-3m1", "property": "Bader charges", "method": {"name": "r²SCAN+rVV10, with Bader's analysis of the density", "program": "our DFT code", "known_error": "In our tests on over 100 crystals, our DFT code's and VASP's mean charges of an element differed by 0.01 e in the median, and by about 0.3 e at most, in perchlorates, where our DFT code's match a calculation with all the electrons."}, "notes": ["Sites are numbered by element in the order of the structure's list, and are given only where an element's atoms differ by 0.05 e or more.", "A Bader charge is not an oxidation state: in a salt it's usually smaller, and in an alloy it also counts how the atoms share the space.", "Our own script averages the atoms' charges, and gives any maximum of the density on a bond between two like atoms of a non-metal or metalloid to those atoms.", "Electrons between the atoms, as in an electride, count as an atom's unless the density has a maximum there."], "caution": "The crystal's structure or ground state is in some doubt; see the notes after the results.", "values": {"mean_charges_e": {"La": 1.7, "Y": 1.87, "P": -1.76}, "charges_of_unlike_sites_e": {"P1": -1.7, "P2": -1.79}, "mean_basin_volumes_Å3": {"La": 21.9, "Y": 15.7, "P": 32.1}}, "structure": {"cell": {"a": 4.188, "c": 10.261}, "sites": [["La", "2d", "1/3", "2/3", 0.3266], ["Y", "1a", 0, 0, 0], ["P", "1b", 0, 0, 0.5], ["P", "2d", "1/3", "2/3", 0.8454]], "relaxed_in": "r²SCAN+rVV10", "starting_structure": "a calculated one from the Open Quantum Materials Database"}, "ground_state": {"method": "r²SCAN+rVV10", "program": "our DFT code", "energy_above_hull_meV_per_atom": 15, "magnetic_order": "none"}, "notes_on_the_results": {"notes": ["The remaining notes are on the crystal's structure and ground state.", "The ground state's bands, in r²SCAN+rVV10, touch or overlap only slightly, and that functional can close a real gap."]}, "run_times": {"this_property": ["Our DFT code, r²SCAN+rVV10 single point with Bader charges (6 atoms, 576 k-points): 17 s on 4 vCPUs (AMD EPYC)."]}}